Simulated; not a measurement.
{"formula": "ZnRh2O4", "space_group": "Fd-3m", "property": "point defect", "of": {"defect": "interstitial Zn"}, "method": {"name": "r²SCAN supercell at one k-point, searched from several starting structures in PBEsol, relaxed in VASP, given its energies by single points in our DFT code, corrected for its size, and set against HSE06's band edges", "program": "VASP 6.6.1 for the supercells' structures, with our DFT code for their energies, our DFT code for the band edges and the permittivity, and pydefect 0.10.1 for the correction", "known_error": "This sort of defect wasn't checked systematically, but donors' levels deeper than 0.1 eV were 0.4 eV from measured ones on average, and anion vacancies' 0.6 eV; formation energies were 0.5 eV off for Schottky and Frenkel pairs, nearly all in halides, and a like calculation of neutral oxygen vacancies was 0.8 eV off. All those tests but the oxygen vacancies' had VASP's energies for the supercells, and not our DFT code's. The cells weren't relaxed again in our DFT code, which would usually change the energies only slightly."}, "notes": ["O₂ is taken as no richer than at 1000 K and 1 bar, and all else is at 0 K.", "The remaining notes are on the crystal's structure and ground state.", "The gap of an oxide of Zn, Cd, In or tetravalent Sn in r²SCAN is often half the real one."], "caution": "Some of these results are doubtful; see the notes after them.", "values": {"host_band_gap_eV": 2.9, "stable_charges": null, "transition_levels": [{"charges": "+2/0", "above_valence_band_eV": null, "below_conduction_band_eV": null}, {"charges": "0/-1", "above_valence_band_eV": null, "below_conduction_band_eV": null}, {"charges": "-1/-2", "above_valence_band_eV": 2.89, "below_conduction_band_eV": 0.02}], "formation_energy_with_fermi_level_at_valence_band_top_eV": {"+2": 1.42, "0": null, "-1": 6.46, "-2": 9.34}, "formation_energy_with_fermi_level_in_mid_gap_eV": null, "growth_for_these_energies": {"favours_the_defect": "most", "chemical_potentials_from_elements_at_0_K_eV": {"Zn": -1.69}, "in_equilibrium_with": ["elemental Rh", "solid ZnO from the Materials Project"]}, "opposite_growth": {"chemical_potentials_from_elements_at_0_K_eV": {"Zn": -2.28}, "in_equilibrium_with": ["solid RhO₂ from the Materials Project"], "adds_to_formation_energy_eV": 0.58}, "unpaired_electrons": {"+2": 0, "-1": 1, "-2": 0}}, "structure": {"origin_choice": 2, "cell": {"a": 8.521}, "sites": [["Zn", "8a", 0.125, 0.125, 0.125], ["Rh", "16d", 0.5, 0.5, 0.5], ["O", "32e", 0.2599, 0.2599, 0.2599]], "relaxed_in": "r²SCAN", "starting_structure": "a measured one from the Crystallography Open Database"}, "ground_state": {"method": "r²SCAN", "program": "our DFT code", "energy_above_hull_meV_per_atom": 0, "magnetic_order": "none"}, "notes_on_the_results": {"notes": ["Charges from +2 to −2 were calculated, in a supercell of 84 atoms whose images lie 10.4 Å apart. There, at one mean-value k-point, away from Γ, VASP relaxed 13 defect structures with PBEsol, and then, with r²SCAN, the best at each charge that the defect held. A relaxation stops, often at its first step in the second functional, once it is predicted to gain under 4 meV more in the first or 8 meV in the second, and that gain is counted. One that runs out of steps may have up to 50 meV left. The size correction (after Kumagai and Oba) uses a static permittivity of 11.0.", "Aligned by the mean electrostatic potential, HSE06's valence-band top lies 1.01 eV below r²SCAN's, and its conduction-band bottom 0.55 eV above r²SCAN's, whose gap is 1.34 eV with the supercell's settings. Unless it is said below, a deep level stays put while those edges move, so its depth changes by that edge's shift.", "The formation energies and levels are from single points in our DFT code with r²SCAN, at the same k-point, on the structures that VASP relaxed: the perfect cell's and the defect's at charges of +2, +1, 0, −1 and −2, and also as the trapped electron distorts it. The elements' energies are our DFT code's too, as the chemical potentials are. The structures, the spins and the orbitals that decide which states count are VASP's. So are r²SCAN's own gap and band edges above.", "The level (0/−1) isn't given: a further hole may well be held like the one before it, but this method can't show how deeply. The charge of +2 may not be stable at all, since the state at a charge of 0 may lie lower.", "At a charge of +2, it has 5 O at 1.90 to 2.27 Å, and one Zn atom has moved 1.4 Å away from it. At a charge of −1, with one unpaired electron and 65% of the atoms' spin on one Rh, it has 4 O at 1.90 to 2.27 Å and 1 Rh at 2.32 Å, and one Rh atom has moved 1.7 Å away from it. At a charge of −2, it has 4 O at 1.91 to 2.24 Å and 1 Rh at 2.31 Å, and one Rh atom has moved 1.7 Å away from it.", "From its element at 0 K, whatever else that would form, it costs 1.69 eV less.", "That near the conduction-band bottom, and at so high a charge, (−1/−2) may not lie in the gap at all, given the error of the correction for the cell's size.", "These further numbers aren't settled. A state at a charge of 0 isn't counted, since this method can't put a further, loosely held electron on the same footing as the trapped first one. If it is counted, then by r²SCAN's own states, at +2, +1, 0, −1 and −2, without the trapped one, the metastable (0/−1) lies 0.47 eV above the valence-band top, and (+2/−1) lies 1.23 eV below the conduction-band bottom. The distortion that traps the electron costs 0.55 eV, so that its light would peak at 1.69 eV.", "There is only a bound on the energy at a charge of 0, so the levels on either side aren't settled, and nor is the energy in mid-gap.", "These numbers aren't settled, and are only for information. The charges that came out stable are +2, −1 and −2. With the Fermi level at the valence-band top, the formation energy came out at 6.24 eV or less at a charge of 0. A bound isn't a run's energy, but that of the next charge with a weakly bound carrier added. Counted from the valence-band top, the runs put the level (+2/−1) at 1.68 eV. In mid-gap the formation energy came out at 4.32 eV.", "With the Fermi level at the valence-band top, the formation energy is 3.66 eV at a charge of +1. By these runs that charge is never stable.", "The level (−1/−2) lies inside r²SCAN's own conduction band, and would leave the gap if it moved with that edge to HSE06's. Each charge's spin was chosen at a k-point that splits degenerate levels, and in PBEsol unless another came close there, so a higher one may be the true one. Only its likeliest places were calculated, so a lower one may have been missed. Only the nearest neighbours are listed, so longer bonds may be left out. In such a compound of Rh, HSE06's gap may be too wide as well as too narrow, and the levels' depths err with it. The edges' error also passes into the formation energies of charged states, and of those with a shallow or localised carrier."]}, "run_times": {"this_property": ["Our DFT code, r²SCAN single point, 8 runs: from 4 s (14 atoms, 4×4×4 k-mesh) to 2.0 min (85 atoms, 1 k-point, spin-polarised, charged cell) on 4 vCPUs, summing to 8.2 min.", "Our DFT code, HSE06 single point with band energies (14 atoms, 5×5×5 k-mesh, bands at 3 k-points): 57 s on 16 vCPUs (AMD EPYC).", "Our DFT code, r²SCAN single point with band energies (14 atoms, 5×5×5 k-mesh, bands at 4 k-points): 7 s on 4 vCPUs (AMD EPYC).", "Our DFT code, r²SCAN DFPT Γ-point phonons, permittivity and Born charges with their ground state (14 atoms, 5×5×5 k-mesh, further k-points of its own for the field's response): 37 s on 16 vCPUs (AMD EPYC).", "pydefect, finite-size charge corrections, 23 runs: 2 to 4 s each on 4 vCPUs, summing to 58 s.", "Our DFT code, r²SCAN single point with band energies (14 atoms, 5×5×5 k-mesh, bands at 16 k-points): 12 s on 4 vCPUs (Intel Xeon).", "Its runs, timed or not, include those on the perfect crystal, and any on an element, but not those behind its hull of competing phases."]}}